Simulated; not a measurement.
{"formula": "Nb3Co2Si", "space_group": "Fd-3m", "property": "electron–phonon coupling and superconductivity", "method": {"name": "An attempt at harmonic phonons and their coupling to the electrons by linear response in r²SCAN, without spin–orbit coupling, and then at the isotropic Eliashberg equations, with an assumed μ* of 0.13, the conventional value (arXiv:cond-mat/9604124), which we take at the phonons' root mean square energy", "program": "dft", "known_error": "In our tests on 39 superconductors it gave 0.3 to 5.5 times the measured transition temperature, and typically 1.3 times, on 20 its λ was typically 1.5 times the value inferred from experiment, and a few metals that hardly superconduct, or don't, got transitions of up to 12 K."}, "notes": ["Spin fluctuations are left out, and if they are strong here they would lower the transition, or remove it.", "The remaining notes are on the crystal's structure and ground state.", "r²SCAN puts the magnetic metals Cr, Fe and Co too low in energy beside many of their compounds, so one that has been made can seem unstable, most of all where that element is among its competing phases.", "r²SCAN can give a metal moments that are too large, or that the real one lacks, and can choose the wrong order."], "caution": "Some of these results are doubtful; see the notes after them.", "structure": {"origin_choice": 2, "cell": {"a": 11.143}, "sites": [["Nb", "48f", 0.4234, 0.125, 0.125], ["Co", "32e", 0.2057, 0.2057, 0.2057], ["Si", "16c", 0, 0, 0]], "relaxed_in": "r²SCAN", "starting_structure": "a calculated one from the Materials Project"}, "values": {"electron_phonon_coupling_lambda": null, "superconducting_temperature_K": null}, "ground_state": {"method": "r²SCAN", "program": "dft", "energy_above_hull_meV_per_atom": 64, "magnetic_order": "ferromagnetic"}, "notes_on_the_results": {"notes": ["No value is given. The ground state has moments, which a run in PBEsol didn't keep, and this calculation is of the crystal without them.", "The run's numbers follow all the same. They may be far off.", "The DFT code relaxed the crystal again in r²SCAN, where its volume is 0.9% smaller. Linear response gave its harmonic phonons and their coupling to the electrons, on a mesh that stands for a supercell 11 Å wide. The electrons' smearing of 0.4 eV, with which the phonons were calculated, can hide a weak charge-density wave. For the sums over the Fermi surface, the phonons and their coupling were interpolated onto a much denser mesh.", "Coupling: λ = 0.80, with 1.03 states per eV per atom at r²SCAN's Fermi level. The phonons that couple have a logarithmic mean of 17.7 meV and a root mean square of 21.0 meV, so λ⟨ω²⟩ = 352 meV². That product goes inversely as the mass of the atoms that move, so it weighs light atoms most, and compares the strength of scattering only between crystals of like masses. The highest phonon is 47.4 meV.", "Phonons under 20.2 meV give half of λ. By wavevector, the 47% of the zone that couples most strongly gives half. The three lowest of the 72 branches give 10%. By the atoms that move, Nb gives 0.47, Co gives 0.29 and Si gives 0.03.", "Transition: the isotropic Eliashberg equations give 7.3 K with an assumed repulsion of μ* = 0.13 at the phonons' root mean square energy, 9.4 K with 0.10 and 5.5 K with 0.16. McMillan's formula gives 7.8 K, and Allen and Dynes's 8.1 K.", "The anisotropic equations, which let the gap vary over the Fermi surface as it can in a clean crystal, and follow the density of states away from the Fermi level, give 7.5 K. At a quarter of that temperature, the middle 90% of the states at the Fermi level have gaps of 1.00 to 1.27 meV, a spread of 23% of their mean.", "The coupling makes the electrons 1 + λ = 1.80 times as heavy, and with that their heat capacity over the temperature is γ = 26.33 mJ/(mol K²) per formula unit. The bands alone give a plasma energy of E = 2.0 eV and a Fermi speed of v = 0.15 × 10⁶ m/s, in the mean over directions. Without defects, the London penetration depth is then ħc√(1 + λ)/E = 130 nm. Mitrović's fit gives a superconducting gap of Δ = 1.16 meV for the isotropic transition, and so a coherence length of ħv/(πΔ(1 + λ)) = 14.9 nm.", "With an eighth of the points on the mesh for the Fermi surface, λ comes out within 1%, and the transition within 0.1 K. The density of states on the mesh for the Fermi surface is 8% below the converged one, so λ is probably about as much too low. The figure that is given for the states at the Fermi level is the converged one, and not the mesh's. There were 2 runs, in which the phonons' mesh, the k-points and the Fermi surface's mesh stood for supercells of the following widths. At 11, 33 and 89 Å, the Fermi surface wasn't well resolved, and λ was 0.80. The run at 11, 33 and 133 Å gave this result. The phonons' own mesh wasn't refined. At q = (0.5, 0.5, 0.5) in the reciprocal axes of the cell that is given, where a distortion would double the primitive cell, the phonons are merely interpolated, so an instability there could be missed."]}, "run_times": {"this_property": ["r²SCAN single point (24 atoms, 3×3×3 k-mesh): 8 s on 4 vCPUs (Intel Xeon).", "r²SCAN single point (24 atoms, 7×7×7 k-mesh): 9 s on 16 vCPUs (Intel Xeon).", "r²SCAN relaxation (24 atoms, 5×5×5 k-mesh, 5 steps): 23 s on 16 vCPUs (Intel Xeon).", "r²SCAN DFPT electron–phonon coupling with its ground state, Boltzmann resistivity and Eliashberg equations, 2 runs (24 atoms, 108 k-points, 4-point q-mesh): 59 min (6,912-point fine k- and q-mesh) and 77 min (2,048-point fine k- and q-mesh) on 60 vCPUs.", "Together these used 136 vCPU-hours."]}}